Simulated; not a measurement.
{"formula": "CuSbS2", "space_group": "Pnma", "property": "point defect", "of": {"defect": "interstitial H"}, "method": {"name": "DD-RSH-CAM supercell at one k-point, with the atoms held where r²SCAN+rVV10 left them after a search in PBEsol, and corrected for its size", "program": "VASP 6.6.1, with our DFT code for the band gap and the permittivities, our DFT code for the step to the valence-band top, and pydefect 0.10.1 for the correction", "known_error": "Hydrogen's levels were 0.13 eV from measured ones on average in eight semiconductors. Any check of this hybrid's levels against measurement, here or in the notes, used r²SCAN's step from the supercell's highest filled level to the valence-band top. None was repeated with the hybrid's own step, which is used here. That step is calculated in our DFT code, and is taken to be the same in VASP."}, "notes": ["Charges from +1 to −1 were calculated, in a supercell of 64 atoms whose images lie 9.7 Å apart. There, at one mean-value k-point, away from Γ, VASP relaxed 13 defect structures with PBEsol, and then, with r²SCAN+rVV10, the best at each charge that the defect held. A relaxation stops, often at its first step in the second functional, once it is predicted to gain under 4 meV more in the first or 8 meV in the second, and that gain is counted. One that runs out of steps may have up to 50 meV left. The size correction (after Kumagai and Oba) uses a static permittivity of 15 to 38 by axis.", "Only its likeliest places were calculated, so a lower one may have been missed. Only the nearest neighbours are listed, so longer bonds may be left out.", "The remaining notes are on the crystal's structure and ground state.", "r²SCAN+rVV10 puts Cu's and Ag's filled d levels too high, so such a compound's gap is typically 0.6 to 1.1 eV too narrow, and can close."], "caution": "The crystal's structure or ground state is in some doubt; see the notes after the results.", "structure": {"cell": {"a": 6.045, "b": 3.772, "c": 14.41}, "sites": [["Cu", "4c", 0.2458, 0.25, 0.1736], ["Sb", "4c", 0.2738, 0.25, 0.9364], ["S", "4c", 0.1216, 0.25, 0.3224], ["S", "4c", 0.378, 0.25, 0.5986]], "relaxed_in": "r²SCAN+rVV10", "starting_structure": "a measured one from the Crystallography Open Database"}, "values": {"host_band_gap_eV": 1.78, "stable_charges": [1, -1], "transition_levels": [{"charges": "+1/-1", "above_valence_band_eV": 1.16, "below_conduction_band_eV": 0.63}]}, "ground_state": {"method": "r²SCAN+rVV10", "program": "our DFT code", "energy_above_hull_meV_per_atom": 2, "magnetic_order": "none"}, "notes_on_the_results": {"notes": ["VASP then ran DD-RSH-CAM on three of the defect's structures and on the perfect cell, with the atoms held. Those are the states that were stable in r²SCAN or might become so, and the hybrid hasn't tested any other charge. The valence-band top is the perfect cell's highest level, moved by DD-RSH-CAM's own step from its k-point to the true top, and the gap of 1.8 eV is DD-RSH-CAM's by our DFT code. These values leave out spin–orbit coupling, which hardly changes the ground state's gap. The step from the perfect cell's highest filled level to the valence-band top is 0.07 eV, by two DD-RSH-CAM runs in our DFT code on r²SCAN+rVV10's structures: the perfect supercell at its one k-point, and the crystal's own cell on a k-mesh. Having only one k-point shifts that level, usually downwards through the exact exchange, and counting the step from it cancels that error. DD-RSH-CAM's share of exact exchange falls from 100% at short range to 8% at long range, which is the inverse of the crystal's electronic permittivity, and is half way between at 0.4 Å. In our tests DD-RSH-CAM gives Cu₂O its measured gap, but makes those of CuCl, CuBr and CuI 0.5 to 0.8 eV too wide.", "As the Fermi level rises through the gap, the defect's charge goes from +1 to −1. (+1/−1) lies 1.16 eV above the valence-band top and 0.63 eV below the conduction-band bottom. It takes more than one electron at once (negative U), and there the charge 0 lies 0.29 eV higher.", "Counting from the valence-band top, the study from r²SCAN+rVV10's energies, in HSE06's gap of 1.6 eV, has (+1/−1) at 1.06 eV. That puts (+1/−1) 0.56 eV below HSE06's conduction-band bottom.", "At a charge of +1, it has 1 S at 1.36 Å. At a charge of −1, it has 1 Sb at 1.82 Å and 1 S at 1.92 Å.", "The remaining notes are on the crystal's structure and ground state.", "Learned potentials relaxed some other structures of this formula and put them higher, and DFT didn't calculate them, so one may still be lower."]}, "run_times": {"this_property": ["Our DFT code, r²SCAN DFPT permittivity and Born charges with their ground state (16 atoms, 80 k-points, further k-points of its own for the field's response): 79 s on 16 vCPUs (AMD EPYC).", "Our DFT code, RPA@r²SCAN dielectric matrix at one q-point with its ground state (16 atoms, 4 k-points, 1,371 empty bands, 150 eV screening cutoff): 2.5 min on 16 vCPUs (Intel Xeon).", "Our DFT code, DD-RSH-CAM single point (16 atoms, 64 k-points): 3.9 min on 16 vCPUs (AMD EPYC).", "Our DFT code, DD-RSH-CAM's screened stand-in single point with band energies (16 atoms, 64 k-points, bands at 4 k-points): 4.3 min on 16 vCPUs (AMD EPYC).", "Our DFT code, r²SCAN single point, 2 runs (16 atoms): 13 s (30 k-points) and 25 s (120 k-points) on 4 vCPUs (Intel Xeon).", "Our DFT code, r²SCAN single point with band energies (16 atoms, 30 k-points, bands at 56 k-points): 8 s on 16 vCPUs (AMD EPYC).", "Our DFT code, r²SCAN single point with band energies, 5 runs (16 atoms): from 12 s (30 k-points, bands at 15 k-points) to 23 s (30 k-points, bands at 29 k-points) on 4 vCPUs, summing to 89 s.", "Our DFT code, HSE06 single point with band energies (16 atoms, 64 k-points, bands at 4 k-points): 4.4 min on 16 vCPUs (AMD EPYC).", "Our DFT code, r²SCAN DFPT Γ-point phonons, permittivity and Born charges with their ground state (16 atoms, 80 k-points, further k-points of its own for the field's response): 1.9 min on 16 vCPUs (AMD EPYC).", "pydefect, finite-size charge corrections, 15 runs: 1 to 3 s each on 4 vCPUs, summing to 34 s.", "Our DFT code, DD-RSH-CAM single point of the perfect supercell for the step to the valence-band top (64 atoms, 1 k-point): 59 s on 16 vCPUs (Intel Xeon).", "Our DFT code, DD-RSH-CAM single point with band edges for the step to the valence-band top (16 atoms, 56 k-points): 66 s on 16 vCPUs (Intel Xeon).", "Its runs, timed or not, include those on the perfect crystal, and the semilocal search for the defect's structures."]}}